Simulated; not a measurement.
{"material": "amorphous Mg₀.₈Sc₀.₂O₀.₉₄N₀.₁ on InAs", "family": "amorphous insulators on silicon, germanium and other cubic channels", "design": {"channel": "InAs", "host": "Mg", "guest": "Sc", "share": 0.2, "nitrogen": 0.1}, "what": "one periodic stack of amorphous Mg₀.₈Sc₀.₂O₀.₉₄N₀.₁ and InAs(001), with two interfaces", "formula": "In48Mg76Sc19As40N11O100", "method": "A stack is periodic, with two abrupt interfaces on InAs(001), and has no native oxide, interlayer, hydrogen or fixed charge. Both of the channel's faces end in In. The insulator has just enough extra anions to take the electrons of the faces' cut bonds. The insulator was melted and quenched between the faces by the learned potential PET-MAD, with every mass set to 25 u, under restraints that keep the channel whole, its back bonds free of anions, the anions apart and the film unpolarised. Then r²SCAN relaxed it for up to about eight steps at one k-point, with the channel's inner planes held, and lined up the two sides by the potentials at their atoms. The insulator's edges are medians over 6 cells of the glass alone, which PET-MAD quenched and r²SCAN relaxed. They are from PBE0 with 1/ε∞ of exact exchange, in one snapshot of PET-MAD's zero-point and 300 K vibrations. The channel's edges are HSE06's at r²SCAN's lattice, with the valence edge raised as spin–orbit coupling raises r²SCAN's. The code is our DFT code, but for the channel's lattice and spin–orbit shift and the glass's ε∞, which are VASP's.", "check_against_measurements": {"summary": "This method failed its check, against internal photoemission from one group on 12 channels and photoemission from seven groups on silicon. Between channels, a change in the insulator's conduction edge over the channel's valence edge was 0.68 eV off (root mean square), where 0.5 was allowed and predicting no change gives 0.70. A change of insulator was 0.69 eV off for electrons, against 0.64, and 0.87 for holes, against 0.92. Without silica, both were about twice as far off as predicting no change. Against internal photoemission, the conduction edges of insulators other than silica lay 0.5 eV too low on silicon, on average, and 0.5 eV too high on germanium. Barriers for holes were 0.7 eV too high on average, and Al₂O₃'s and HfO₂'s on silicon 0.9 to 2.3 eV too high. Nine of the alloy channels weren't compared, SiGe among them. The channel's gap, which the barrier for electrons subtracts, is unchecked, as are the density, the permittivity and the bonds.", "properties": {}}, "caveats": ["The potential feels no long-range field, and it sets where the ions near the interface end up, and so the interface's dipole. Melting eight pairs again in r²SCAN moved their mean barriers by up to 0.7 eV, and the standard errors leave that out.", "A stack has a gap if r²SCAN gives it over 0.3 eV at its one k-point. The others are averaged in, and the mean is unsound if they are the majority.", "By our own rule, a cell is partly crystallised if its cations' strongest Bragg peak is over half a perfect crystal's. Glassy ones have 0.15 to 0.4 of it, and some lie between.", "The hybrid's gaps of these glasses can miss those of real films by about 2 eV either way. Silica's is 9.9 eV against a measured 8.9 (Afanas'ev and Stesmans, 2000)."], "this_stack": {"electron_barrier_ev": 2.894, "hole_barrier_ev": 1.576, "r2scan_gap_at_one_k_point_ev": 1.207}, "mean_of_all_stacks": {"electron_barrier_ev": 2.784, "hole_barrier_ev": 1.686, "percent_with_a_gap": 90.0}, "partly_crystallised": false, "strongest_bragg_peak_of_the_cations": 0.161, "mean_atom_of_the_channel_faces": {"bonds_to_insulator_anions": 2.125, "bonds_to_insulator_cations": 0.562, "bonds_along_the_face": 0.0, "share_with_under_four_bonds": 0.0}, "largest_force_left_ev_angstrom": 0.127, "quench_ps": 14.4, "structure_from_learned_potential": {"lattice_angstrom": [[12.219, 0.0, 0.0], [0.0, 12.219, 0.0], [0.0, 0.0, 34.331]], "sites_fractional": [["In", 0.9816, 0.0221, 0.4609], ["In", 0.199, 0.2326, 0.4376], ["In", 0.0039, 0.5096, 0.4424], ["In", 0.2043, 0.7023, 0.4551], ["In", 0.5071, 0.0276, 0.4386], ["In", 0.7084, 0.2387, 0.4406], ["In", 0.5042, 0.5224, 0.4443], ["In", 0.7352, 0.7621, 0.4513], ["As", 0.1063, 0.3765, 0.3941], ["As", 0.3567, 0.1285, 0.3987], ["As", 0.1113, 0.8749, 0.414], ["As", 0.3626, 0.6334, 0.4018], ["As", 0.6159, 0.387, 0.3988], ["As", 0.8598, 0.1199, 0.4044], ["As", 0.624, 0.8804, 0.4001], ["As", 0.8635, 0.6341, 0.4049], ["In", 0.9876, 0.2391, 0.3546], ["In", 0.2385, 0.9875, 0.358], ["In", 0.9981, 0.7542, 0.3595], ["In", 0.2513, 0.5001, 0.3554], ["In", 0.4938, 0.2503, 0.3552], ["In", 0.7498, 0.9967, 0.3547], ["In", 0.4965, 0.7484, 0.3564], ["In", 0.7535, 0.5042, 0.3559], ["As", 0.125, 0.125, 0.3114], ["As", 0.375, 0.375, 0.3114], ["As", 0.125, 0.625, 0.3114], ["As", 0.375, 0.875, 0.3114], ["As", 0.625, 0.125, 0.3114], ["As", 0.875, 0.375, 0.3114], ["As", 0.625, 0.625, 0.3114], ["As", 0.875, 0.875, 0.3114], ["In", 0.0, 0.0, 0.2669], ["In", 0.25, 0.25, 0.2669], ["In", 0.0, 0.5, 0.2669], ["In", 0.25, 0.75, 0.2669], ["In", 0.5, 0.0, 0.2669], ["In", 0.75, 0.25, 0.2669], ["In", 0.5, 0.5, 0.2669], ["In", 0.75, 0.75, 0.2669], ["As", 0.125, 0.375, 0.2224], ["As", 0.375, 0.125, 0.2224], ["As", 0.125, 0.875, 0.2224], ["As", 0.375, 0.625, 0.2224], ["As", 0.625, 0.375, 0.2224], ["As", 0.875, 0.125, 0.2224], ["As", 0.625, 0.875, 0.2224], ["As", 0.875, 0.625, 0.2224], ["In", 0.0, 0.25, 0.178], ["In", 0.25, 0.0, 0.178], ["In", 0.0, 0.75, 0.178], ["In", 0.25, 0.5, 0.178], ["In", 0.5, 0.25, 0.178], ["In", 0.75, 0.0, 0.178], ["In", 0.5, 0.75, 0.178], ["In", 0.75, 0.5, 0.178], ["As", 0.125, 0.125, 0.1335], ["As", 0.375, 0.375, 0.1335], ["As", 0.125, 0.625, 0.1335], ["As", 0.375, 0.875, 0.1335], ["As", 0.625, 0.125, 0.1335], ["As", 0.875, 0.375, 0.1335], ["As", 0.625, 0.625, 0.1335], ["As", 0.875, 0.875, 0.1335], ["In", 0.0004, 0.0047, 0.0861], ["In", 0.2469, 0.2509, 0.088], ["In", 0.9985, 0.5037, 0.0875], ["In", 0.2481, 0.7487, 0.0907], ["In", 0.4889, 0.0147, 0.0905], ["In", 0.7472, 0.2565, 0.0864], ["In", 0.5047, 0.4974, 0.0877], ["In", 0.7592, 0.7396, 0.0908], ["As", 0.1353, 0.3893, 0.0429], ["As", 0.3712, 0.1312, 0.0392], ["As", 0.1324, 0.8682, 0.0441], ["As", 0.3701, 0.6244, 0.0445], ["As", 0.6404, 0.396, 0.039], ["As", 0.8822, 0.1474, 0.0383], ["As", 0.6319, 0.884, 0.0556], ["As", 0.8685, 0.6204, 0.0394], ["In", 0.999, 0.3188, 0.9898], ["In", 0.2755, 0.9698, 0.9969], ["In", 0.981, 0.764, 0.9994], ["In", 0.2615, 0.5004, 0.9925], ["In", 0.4942, 0.2811, 0.0017], ["In", 0.7717, 0.9743, 0.0102], ["In", 0.4997, 0.7717, 0.015], ["In", 0.7792, 0.5132, 0.9763], ["O", 0.2841, 0.6868, 0.5909], ["O", 0.0775, 0.3156, 0.6359], ["Mg", 0.9882, 0.5199, 0.7549], ["Mg", 0.3996, 0.9097, 0.8772], ["O", 0.9513, 0.9475, 0.7568], ["Mg", 0.6783, 0.0648, 0.7896], ["Mg", 0.708, 0.5493, 0.893], ["O", 0.5377, 0.8148, 0.8981], ["N", 0.7583, 0.938, 0.602], ["Mg", 0.0375, 0.5412, 0.9281], ["Mg", 0.3927, 0.7209, 0.7743], ["O", 0.6923, 0.9871, 0.9521], ["O", 0.4363, 0.3186, 0.7851], ["N", 0.119, 0.0539, 0.5559], ["O", 0.5341, 0.7898, 0.537], ["Sc", 0.5896, 0.0085, 0.6115], ["O", 0.2097, 0.23, 0.8001], ["Mg", 0.6728, 0.307, 0.8452], ["Sc", 0.2846, 0.6256, 0.6502], ["Mg", 0.8283, 0.7193, 0.6831], ["O", 0.0352, 0.7048, 0.9436], ["O", 0.0791, 0.1991, 0.959], ["Sc", 0.9007, 0.7243, 0.8943], ["O", 0.34, 0.8803, 0.5608], ["O", 0.6923, 0.0194, 0.7339], ["Mg", 0.0332, 0.6551, 0.8247], ["Mg", 0.3136, 0.4617, 0.7297], ["O", 0.6434, 0.928, 0.8205], ["Mg", 0.6742, 0.3633, 0.6848], ["O", 0.1522, 0.0322, 0.7649], ["O", 0.9421, 0.4355, 0.4938], ["Sc", 0.4584, 0.9713, 0.5327], ["Mg", 0.7519, 0.7841, 0.8208], ["Mg", 0.7518, 0.9387, 0.5406], ["O", 0.3302, 0.8441, 0.6683], ["O", 0.4629, 0.645, 0.6518], ["Mg", 0.9365, 0.448, 0.8362], ["O", 0.0671, 0.1717, 0.4744], ["Mg", 0.9347, 0.3063, 0.6029], ["O", 0.52, 0.279, 0.872], ["O", 0.6553, 0.7528, 0.6828], ["O", 0.0742, 0.7864, 0.5249], ["O", 0.6427, 0.46, 0.9359], ["Mg", 0.1906, 0.0461, 0.8232], ["Mg", 0.6164, 0.7773, 0.7418], ["Mg", 0.0199, 0.6947, 0.6096], ["Mg", 0.1835, 0.1323, 0.9222], ["Mg", 0.9869, 0.0852, 0.7809], ["Sc", 0.4965, 0.8155, 0.6718], ["Mg", 0.7184, 0.5238, 0.8186], ["O", 0.3408, 0.0521, 0.7129], ["Sc", 0.8155, 0.5645, 0.5893], ["Mg", 0.2323, 0.7675, 0.5424], ["O", 0.1187, 0.1237, 0.869], ["Mg", 0.4802, 0.9369, 0.8018], ["O", 0.6649, 0.6496, 0.5909], ["O", 0.2582, 0.4761, 0.6284], ["O", 0.7169, 0.5232, 0.6939], ["N", 0.7815, 0.7964, 0.5088], ["Mg", 0.1856, 0.2758, 0.8556], ["O", 0.5788, 0.1877, 0.959], ["N", 0.1388, 0.5555, 0.4753], ["O", 0.7644, 0.7644, 0.7596], ["Mg", 0.2713, 0.0169, 0.5802], ["O", 0.9066, 0.0138, 0.5193], ["Mg", 0.6918, 0.783, 0.6206], ["O", 0.2907, 0.4235, 0.8589], ["Mg", 0.2277, 0.5124, 0.8154], ["O", 0.7813, 0.2742, 0.4935], ["Sc", 0.2957, 0.8943, 0.7253], ["Mg", 0.4343, 0.2443, 0.4973], ["Mg", 0.653, 0.1145, 0.6876], ["O", 0.4278, 0.8965, 0.9759], ["O", 0.4523, 0.9194, 0.4786], ["O", 0.7393, 0.2457, 0.8981], ["Mg", 0.8482, 0.935, 0.927], ["O", 0.763, 0.8435, 0.8929], ["O", 0.9613, 0.2311, 0.7637], ["Mg", 0.1712, 0.8587, 0.6459], ["Mg", 0.5291, 0.4328, 0.5397], ["Mg", 0.1658, 0.4014, 0.6761], ["Mg", 0.0622, 0.5002, 0.5288], ["O", 0.2076, 0.4502, 0.5472], ["O", 0.4282, 0.0603, 0.6034], ["Mg", 0.1792, 0.3664, 0.5951], ["O", 0.0692, 0.1256, 0.6897], ["O", 0.9092, 0.7641, 0.8353], ["Mg", 0.798, 0.1014, 0.6099], ["Sc", 0.6652, 0.6831, 0.5304], ["O", 0.8958, 0.0901, 0.9273], ["O", 0.5014, 0.0253, 0.8974], ["O", 0.4209, 0.7961, 0.8273], ["O", 0.4705, 0.4635, 0.7139], ["N", 0.1605, 0.9856, 0.9519], ["Mg", 0.3077, 0.3814, 0.9169], ["O", 0.6643, 0.1538, 0.6327], ["O", 0.9837, 0.876, 0.8992], ["Sc", 0.0096, 0.0517, 0.9706], ["Mg", 0.3686, 0.0172, 0.6554], ["Mg", 0.8903, 0.8774, 0.629], ["O", 0.5786, 0.4495, 0.8213], ["O", 0.8879, 0.8763, 0.685], ["Mg", 0.5335, 0.0233, 0.9528], ["O", 0.534, 0.9952, 0.6714], ["Sc", 0.1095, 0.1446, 0.6292], ["O", 0.9732, 0.5802, 0.8747], ["N", 0.2059, 0.5113, 0.9357], ["O", 0.8566, 0.7084, 0.626], ["Mg", 0.8111, 0.9065, 0.7348], ["Mg", 0.2724, 0.4502, 0.4944], ["O", 0.7921, 0.2189, 0.5701], ["Mg", 0.5626, 0.2388, 0.764], ["O", 0.0531, 0.6869, 0.7662], ["Sc", 0.5023, 0.4867, 0.7713], ["O", 0.1312, 0.6981, 0.65], ["Mg", 0.9219, 0.6963, 0.5234], ["O", 0.3181, 0.7077, 0.4996], ["Mg", 0.5056, 0.5362, 0.9473], ["O", 0.1914, 0.6464, 0.8424], ["Mg", 0.5676, 0.5849, 0.6944], ["Sc", 0.0272, 0.9196, 0.552], ["O", 0.0362, 0.8594, 0.6069], ["O", 0.3527, 0.5524, 0.7795], ["O", 0.3586, 0.1126, 0.5287], ["Mg", 0.4401, 0.3804, 0.8397], ["Mg", 0.9539, 0.2802, 0.4955], ["O", 0.5766, 0.2464, 0.7078], ["Mg", 0.3646, 0.172, 0.7922], ["Sc", 0.092, 0.8564, 0.7706], ["Mg", 0.5624, 0.5327, 0.6117], ["O", 0.127, 0.8536, 0.7073], ["Mg", 0.4232, 0.1511, 0.8786], ["O", 0.8247, 0.3178, 0.7018], ["N", 0.4652, 0.8485, 0.7396], ["O", 0.5719, 0.1654, 0.4713], ["Mg", 0.9758, 0.2572, 0.7057], ["O", 0.7791, 0.4375, 0.862], ["Mg", 0.408, 0.1965, 0.5766], ["Mg", 0.7888, 0.4253, 0.5186], ["O", 0.2144, 0.0155, 0.6352], ["Mg", 0.8211, 0.3166, 0.7633], ["O", 0.2193, 0.5683, 0.7028], ["N", 0.908, 0.9097, 0.9823], ["O", 0.4376, 0.6025, 0.8996], ["O", 0.3536, 0.0406, 0.8351], ["Mg", 0.5188, 0.6979, 0.8594], ["N", 0.9162, 0.428, 0.9534], ["O", 0.5467, 0.6886, 0.9648], ["O", 0.7997, 0.5833, 0.5284], ["Mg", 0.4248, 0.7652, 0.9337], ["O", 0.9353, 0.6047, 0.7034], ["O", 0.2871, 0.3146, 0.7021], ["Mg", 0.6321, 0.9332, 0.8782], ["Mg", 0.7611, 0.5941, 0.7453], ["Mg", 0.2496, 0.793, 0.8336], ["O", 0.5849, 0.6217, 0.7541], ["O", 0.5881, 0.6535, 0.4738], ["N", 0.2829, 0.7929, 0.8998], ["Sc", 0.186, 0.1905, 0.5326], ["O", 0.2501, 0.2255, 0.5876], ["Mg", 0.9687, 0.9108, 0.8446], ["O", 0.701, 0.2313, 0.7937], ["O", 0.8547, 0.4353, 0.6224], ["Mg", 0.6644, 0.7611, 0.9298], ["Mg", 0.3088, 0.5363, 0.5762], ["Mg", 0.8569, 0.3562, 0.903], ["O", 0.2938, 0.2285, 0.901], ["Sc", 0.4441, 0.7435, 0.5822], ["O", 0.272, 0.2864, 0.4882], ["Mg", 0.5038, 0.0118, 0.7273], ["Mg", 0.9571, 0.1342, 0.5558], ["O", 0.5692, 0.3871, 0.6395], ["O", 0.0776, 0.4643, 0.8021], ["O", 0.1215, 0.893, 0.8281], ["Mg", 0.4512, 0.3302, 0.6829], ["O", 0.0581, 0.3945, 0.7207], ["O", 0.537, 0.8434, 0.6157], ["Sc", 0.131, 0.8413, 0.922], ["Sc", 0.9595, 0.1524, 0.8745], ["Mg", 0.8673, 0.4677, 0.6792], ["Sc", 0.2729, 0.6153, 0.8928], ["O", 0.5071, 0.0897, 0.7776], ["O", 0.6785, 0.4356, 0.5626], ["O", 0.7794, 0.6455, 0.9315], ["O", 0.9801, 0.3132, 0.8672], ["O", 0.9819, 0.5969, 0.567], ["Mg", 0.7391, 0.1388, 0.9388], ["Mg", 0.0908, 0.3219, 0.7743], ["Mg", 0.0135, 0.9725, 0.7037], ["O", 0.9163, 0.0571, 0.8316], ["O", 0.4124, 0.4039, 0.9646], ["O", 0.4629, 0.5561, 0.5682], ["Mg", 0.4615, 0.7615, 0.4871], ["Mg", 0.2087, 0.1415, 0.7218], ["O", 0.027, 0.2796, 0.5492], ["Sc", 0.091, 0.6782, 0.7072], ["O", 0.6732, 0.6552, 0.8488], ["O", 0.9525, 0.1345, 0.614], ["O", 0.6132, 0.0334, 0.5462], ["Mg", 0.6001, 0.3073, 0.9201], ["N", 0.8391, 0.4844, 0.7811], ["Mg", 0.6616, 0.3041, 0.5985], ["O", 0.2546, 0.8046, 0.7726], ["O", 0.4434, 0.4273, 0.4903], ["O", 0.5272, 0.2717, 0.5493], ["Mg", 0.6664, 0.185, 0.5285]]}, "structure_after_r2scan": {"lattice_angstrom": [[12.219, 0.0, 0.0], [0.0, 12.219, 0.0], [0.0, 0.0, 34.331]], "sites_fractional": [["In", 0.9912, 0.0172, 0.4603], ["In", 0.2029, 0.2299, 0.4359], ["In", 0.0104, 0.4987, 0.442], ["In", 0.1903, 0.7048, 0.464], ["In", 0.5082, 0.0196, 0.4381], ["In", 0.7105, 0.2309, 0.4405], ["In", 0.506, 0.5204, 0.4439], ["In", 0.7383, 0.7566, 0.4512], ["As", 0.1107, 0.3728, 0.3918], ["As", 0.3594, 0.1235, 0.398], ["As", 0.114, 0.8708, 0.4148], ["As", 0.3599, 0.6361, 0.4044], ["As", 0.6191, 0.3838, 0.3992], ["As", 0.8638, 0.1151, 0.4044], ["As", 0.626, 0.8749, 0.3996], ["As", 0.8677, 0.6277, 0.4054], ["In", 0.9853, 0.2367, 0.3548], ["In", 0.2374, 0.985, 0.3583], ["In", 0.998, 0.7528, 0.3604], ["In", 0.2554, 0.5037, 0.3564], ["In", 0.4943, 0.2501, 0.3559], ["In", 0.7494, 0.9958, 0.355], ["In", 0.4934, 0.744, 0.3573], ["In", 0.7535, 0.5033, 0.3562], ["As", 0.125, 0.125, 0.3114], ["As", 0.375, 0.375, 0.3114], ["As", 0.125, 0.625, 0.3114], ["As", 0.375, 0.875, 0.3114], ["As", 0.625, 0.125, 0.3114], ["As", 0.875, 0.375, 0.3114], ["As", 0.625, 0.625, 0.3114], ["As", 0.875, 0.875, 0.3114], ["In", 0.0, 0.0, 0.2669], ["In", 0.25, 0.25, 0.2669], ["In", 0.0, 0.5, 0.2669], ["In", 0.25, 0.75, 0.2669], ["In", 0.5, 0.0, 0.2669], ["In", 0.75, 0.25, 0.2669], ["In", 0.5, 0.5, 0.2669], ["In", 0.75, 0.75, 0.2669], ["As", 0.125, 0.375, 0.2224], ["As", 0.375, 0.125, 0.2224], ["As", 0.125, 0.875, 0.2224], ["As", 0.375, 0.625, 0.2224], ["As", 0.625, 0.375, 0.2224], ["As", 0.875, 0.125, 0.2224], ["As", 0.625, 0.875, 0.2224], ["As", 0.875, 0.625, 0.2224], ["In", 0.0, 0.25, 0.178], ["In", 0.25, 0.0, 0.178], ["In", 0.0, 0.75, 0.178], ["In", 0.25, 0.5, 0.178], ["In", 0.5, 0.25, 0.178], ["In", 0.75, 0.0, 0.178], ["In", 0.5, 0.75, 0.178], ["In", 0.75, 0.5, 0.178], ["As", 0.125, 0.125, 0.1335], ["As", 0.375, 0.375, 0.1335], ["As", 0.125, 0.625, 0.1335], ["As", 0.375, 0.875, 0.1335], ["As", 0.625, 0.125, 0.1335], ["As", 0.875, 0.375, 0.1335], ["As", 0.625, 0.625, 0.1335], ["As", 0.875, 0.875, 0.1335], ["In", 0.003, 0.0028, 0.0857], ["In", 0.2496, 0.2483, 0.0873], ["In", 0.0012, 0.5009, 0.0871], ["In", 0.2513, 0.7459, 0.0904], ["In", 0.4918, 0.0118, 0.0897], ["In", 0.749, 0.2545, 0.0861], ["In", 0.507, 0.495, 0.0873], ["In", 0.7613, 0.7371, 0.0904], ["As", 0.1391, 0.3869, 0.0428], ["As", 0.3738, 0.1267, 0.0385], ["As", 0.1364, 0.8665, 0.0442], ["As", 0.3727, 0.6208, 0.044], ["As", 0.6446, 0.3943, 0.039], ["As", 0.8862, 0.1441, 0.0386], ["As", 0.6363, 0.8818, 0.055], ["As", 0.8709, 0.6157, 0.0392], ["In", 0.006, 0.3081, 0.9898], ["In", 0.2836, 0.9611, 0.9963], ["In", 0.99, 0.7562, 0.9992], ["In", 0.2691, 0.4925, 0.9915], ["In", 0.5013, 0.2738, 0.0018], ["In", 0.7805, 0.9678, 0.01], ["In", 0.5068, 0.765, 0.0148], ["In", 0.7875, 0.5041, 0.9757], ["O", 0.2949, 0.6779, 0.5913], ["O", 0.0876, 0.307, 0.6359], ["Mg", 0.0026, 0.5065, 0.7545], ["Mg", 0.4113, 0.8993, 0.8765], ["O", 0.9647, 0.935, 0.7557], ["Mg", 0.6912, 0.0521, 0.7884], ["Mg", 0.7161, 0.5377, 0.893], ["O", 0.5472, 0.8034, 0.8977], ["N", 0.7713, 0.927, 0.6009], ["Mg", 0.0463, 0.5313, 0.9282], ["Mg", 0.4065, 0.7092, 0.7734], ["O", 0.7032, 0.9799, 0.9529], ["O", 0.45, 0.3072, 0.7853], ["N", 0.1309, 0.0344, 0.5473], ["O", 0.5424, 0.7823, 0.5367], ["Sc", 0.6032, 0.0009, 0.6115], ["O", 0.224, 0.2172, 0.7994], ["Mg", 0.6844, 0.2967, 0.8454], ["Sc", 0.2968, 0.6155, 0.6497], ["Mg", 0.8401, 0.7039, 0.6816], ["O", 0.045, 0.6947, 0.9442], ["O", 0.0917, 0.1885, 0.9607], ["Sc", 0.909, 0.7135, 0.8938], ["O", 0.3512, 0.8724, 0.5618], ["O", 0.7084, 0.0084, 0.7329], ["Mg", 0.0447, 0.6422, 0.8243], ["Mg", 0.3301, 0.4526, 0.7285], ["O", 0.6553, 0.916, 0.8199], ["Mg", 0.6856, 0.3578, 0.6877], ["O", 0.1645, 0.0181, 0.7658], ["O", 0.9483, 0.4228, 0.4929], ["Sc", 0.4688, 0.9647, 0.5334], ["Mg", 0.7637, 0.7733, 0.8196], ["Mg", 0.7611, 0.9313, 0.5397], ["O", 0.3424, 0.8304, 0.6666], ["O", 0.4756, 0.6346, 0.6514], ["Mg", 0.9475, 0.4366, 0.8362], ["O", 0.0729, 0.1678, 0.4723], ["Mg", 0.948, 0.2924, 0.6012], ["O", 0.5311, 0.2679, 0.8723], ["O", 0.6667, 0.7412, 0.6825], ["O", 0.0911, 0.7721, 0.5177], ["O", 0.6504, 0.4496, 0.9363], ["Mg", 0.2029, 0.0343, 0.8235], ["Mg", 0.6301, 0.7667, 0.7415], ["Mg", 0.0286, 0.6782, 0.609], ["Mg", 0.1952, 0.1232, 0.9224], ["Mg", 0.999, 0.0723, 0.7804], ["Sc", 0.51, 0.8059, 0.6715], ["Mg", 0.7311, 0.5135, 0.8187], ["O", 0.3497, 0.0379, 0.7112], ["Sc", 0.8204, 0.5503, 0.5872], ["Mg", 0.2438, 0.7614, 0.5447], ["O", 0.1315, 0.1144, 0.8691], ["Mg", 0.493, 0.9241, 0.8005], ["O", 0.6734, 0.6385, 0.5897], ["O", 0.2697, 0.4659, 0.6271], ["O", 0.733, 0.517, 0.6942], ["N", 0.7902, 0.788, 0.5083], ["Mg", 0.2022, 0.2642, 0.855], ["O", 0.5874, 0.1796, 0.9601], ["N", 0.1435, 0.5442, 0.4759], ["O", 0.7787, 0.7531, 0.7589], ["Mg", 0.2774, 0.0103, 0.578], ["O", 0.9148, 0.0043, 0.5177], ["Mg", 0.7041, 0.7722, 0.6194], ["O", 0.3032, 0.4109, 0.8583], ["Mg", 0.2405, 0.5006, 0.8147], ["O", 0.7836, 0.2646, 0.4934], ["Sc", 0.3079, 0.8796, 0.7237], ["Mg", 0.4413, 0.2362, 0.4957], ["Mg", 0.6673, 0.1056, 0.6877], ["O", 0.436, 0.8891, 0.9758], ["O", 0.4576, 0.9123, 0.479], ["O", 0.749, 0.2359, 0.899], ["Mg", 0.8586, 0.9257, 0.9272], ["O", 0.7728, 0.8331, 0.8939], ["O", 0.9743, 0.2194, 0.7642], ["Mg", 0.1836, 0.845, 0.6435], ["Mg", 0.5385, 0.422, 0.5397], ["Mg", 0.18, 0.3927, 0.6759], ["Mg", 0.07, 0.4846, 0.5284], ["O", 0.2176, 0.4378, 0.5466], ["O", 0.4411, 0.0501, 0.6017], ["Mg", 0.192, 0.3528, 0.5947], ["O", 0.0824, 0.1151, 0.6911], ["O", 0.92, 0.7527, 0.8352], ["Mg", 0.8149, 0.0885, 0.6098], ["Sc", 0.6706, 0.6743, 0.5296], ["O", 0.9074, 0.081, 0.927], ["O", 0.5138, 0.0143, 0.8978], ["O", 0.4331, 0.7848, 0.8266], ["O", 0.4892, 0.4533, 0.714], ["N", 0.1707, 0.9748, 0.9507], ["Mg", 0.319, 0.3717, 0.9167], ["O", 0.6832, 0.1438, 0.633], ["O", 0.9933, 0.8655, 0.8995], ["Sc", 0.0214, 0.0406, 0.9698], ["Mg", 0.3786, 0.0045, 0.6535], ["Mg", 0.9051, 0.8637, 0.6266], ["O", 0.5912, 0.4394, 0.8218], ["O", 0.9036, 0.8615, 0.6831], ["Mg", 0.5441, 0.0142, 0.9532], ["O", 0.5455, 0.9865, 0.6705], ["Sc", 0.1232, 0.1371, 0.6328], ["O", 0.9843, 0.5701, 0.8748], ["N", 0.2145, 0.5006, 0.9346], ["O", 0.866, 0.6934, 0.6245], ["Mg", 0.8253, 0.8935, 0.7332], ["Mg", 0.2807, 0.4427, 0.4934], ["O", 0.8122, 0.2084, 0.5708], ["Mg", 0.575, 0.2273, 0.7642], ["O", 0.0651, 0.6745, 0.7657], ["Sc", 0.5164, 0.4762, 0.7714], ["O", 0.1408, 0.686, 0.6492], ["Mg", 0.9276, 0.6813, 0.521], ["O", 0.3239, 0.6983, 0.5012], ["Mg", 0.5141, 0.5267, 0.9479], ["O", 0.2039, 0.6343, 0.8415], ["Mg", 0.5832, 0.5779, 0.6949], ["Sc", 0.037, 0.9042, 0.5464], ["O", 0.0485, 0.841, 0.6012], ["O", 0.3666, 0.5413, 0.779], ["O", 0.3656, 0.1033, 0.5275], ["Mg", 0.4532, 0.3693, 0.8395], ["Mg", 0.9572, 0.2676, 0.496], ["O", 0.5903, 0.2362, 0.7082], ["Mg", 0.3787, 0.1605, 0.7929], ["Sc", 0.1049, 0.8434, 0.7703], ["Mg", 0.5664, 0.5264, 0.6134], ["O", 0.1405, 0.8416, 0.7068], ["Mg", 0.4354, 0.1396, 0.8791], ["O", 0.8379, 0.309, 0.7023], ["N", 0.4784, 0.8372, 0.7383], ["O", 0.5736, 0.1573, 0.4688], ["Mg", 0.9887, 0.2484, 0.7067], ["O", 0.7898, 0.4275, 0.8624], ["Mg", 0.4165, 0.1862, 0.5753], ["Mg", 0.7945, 0.4178, 0.5152], ["O", 0.2227, 0.0026, 0.6331], ["Mg", 0.8341, 0.3055, 0.7641], ["O", 0.234, 0.5583, 0.702], ["N", 0.9177, 0.9032, 0.9828], ["O", 0.4477, 0.5913, 0.8997], ["O", 0.3665, 0.0304, 0.8356], ["Mg", 0.5297, 0.6864, 0.8591], ["N", 0.9248, 0.4182, 0.9533], ["O", 0.5553, 0.6791, 0.9654], ["O", 0.8049, 0.5741, 0.5266], ["Mg", 0.4343, 0.7551, 0.9335], ["O", 0.951, 0.5906, 0.7017], ["O", 0.3056, 0.3092, 0.6996], ["Mg", 0.6425, 0.9211, 0.8776], ["Mg", 0.7777, 0.5842, 0.7457], ["Mg", 0.2625, 0.7804, 0.8324], ["O", 0.5984, 0.6123, 0.7552], ["O", 0.5944, 0.6496, 0.4729], ["N", 0.2932, 0.7806, 0.8998], ["Sc", 0.1955, 0.1788, 0.5296], ["O", 0.2551, 0.2068, 0.5871], ["Mg", 0.9816, 0.8981, 0.8446], ["O", 0.7134, 0.2192, 0.794], ["O", 0.8541, 0.4151, 0.6207], ["Mg", 0.6733, 0.7499, 0.9298], ["Mg", 0.318, 0.5279, 0.5751], ["Mg", 0.8671, 0.3453, 0.9029], ["O", 0.3071, 0.218, 0.9018], ["Sc", 0.4545, 0.7373, 0.5825], ["O", 0.2793, 0.2788, 0.4862], ["Mg", 0.5124, 0.0019, 0.726], ["Mg", 0.9736, 0.1187, 0.5556], ["O", 0.5886, 0.3818, 0.6404], ["O", 0.0901, 0.4519, 0.8025], ["O", 0.134, 0.8796, 0.8283], ["Mg", 0.4667, 0.3208, 0.6825], ["O", 0.0756, 0.3817, 0.7213], ["O", 0.5506, 0.8349, 0.6152], ["Sc", 0.1412, 0.8292, 0.9215], ["Sc", 0.9717, 0.141, 0.874], ["Mg", 0.8788, 0.456, 0.6778], ["Sc", 0.2833, 0.6049, 0.8921], ["O", 0.5189, 0.0774, 0.7767], ["O", 0.6913, 0.4221, 0.5603], ["O", 0.7881, 0.6344, 0.9316], ["O", 0.9881, 0.3012, 0.867], ["O", 0.9885, 0.5838, 0.5653], ["Mg", 0.7506, 0.1298, 0.9395], ["Mg", 0.1044, 0.3101, 0.7747], ["Mg", 0.0266, 0.9585, 0.7029], ["O", 0.9299, 0.0441, 0.8314], ["O", 0.4181, 0.3976, 0.9656], ["O", 0.4731, 0.5461, 0.568], ["Mg", 0.4654, 0.7547, 0.4871], ["Mg", 0.2191, 0.1239, 0.7247], ["O", 0.0392, 0.2663, 0.5482], ["Sc", 0.1034, 0.6662, 0.7065], ["O", 0.6854, 0.6455, 0.8491], ["O", 0.9717, 0.1168, 0.6137], ["O", 0.6241, 0.0273, 0.5459], ["Mg", 0.6105, 0.2966, 0.9204], ["N", 0.853, 0.473, 0.7813], ["Mg", 0.7001, 0.3083, 0.6031], ["O", 0.2675, 0.7921, 0.7717], ["O", 0.4501, 0.423, 0.4896], ["O", 0.5287, 0.2627, 0.5458], ["Mg", 0.6744, 0.182, 0.5314]]}, "definitions": "The barrier for holes is the channel's valence edge less the insulator's, and that for electrons is the insulator's conduction edge less the channel's. By our own rule, the glass's valence edge passes over one filled level for every 20 anions, which in oxides usually puts it 0.2 to 0.7 eV under the highest, and with nitrogen can put it further. Its conduction edge passes over up to as many empty levels that are spread over fewer than ten atoms.", "run_times": ["r²SCAN and HSE06 on the channel's crystal in our DFT code (8 atoms): 52 s on 16 vCPUs (AMD EPYC).", "melt, quench and vibrations of the glass with PET-MAD, 6 runs (123 atoms): 1,158 to 2,441 s each on 4 vCPUs (AMD EPYC, Intel Xeon).", "r²SCAN relaxation of the glass in our DFT code, 6 runs (123 atoms): 142 to 513 s each on 16 vCPUs (Intel Xeon).", "levels of the glass in our DFT code, once with HSE06 and twice with dielectric-dependent PBE0, 6 runs (123 atoms): 346 to 583 s each on 16 vCPUs (AMD EPYC).", "melt and quench of the insulator on the channel with PET-MAD, 10 runs (294 atoms): 1,305 to 1,691 s each on 16 vCPUs (AMD EPYC).", "r²SCAN relaxation of the stack in our DFT code, 10 runs (294 atoms): 395 to 929 s each on 16 vCPUs (AMD EPYC, Intel Xeon)."]}